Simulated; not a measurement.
{"formula": "Ca2MnZn3Ge4", "space_group": "P-4m2", "property": "electric field gradients and quadrupole couplings", "method": {"name": "r²SCAN", "program": "dft", "known_error": "In our tests on 74 crystals, none a known magnet or with a U, 83 quadrupole couplings lay typically 10% from the measured ones, but small ones can be far off, and in four salts with nearly degenerate d orbitals Fe's Mössbauer splittings were mostly 1.6 to 3 times too large."}, "notes": ["The gradients are for atoms at rest. Vzz is the tensor's principal value of largest size. A coupling is the size of eQVzz/h, for the isotope's tabulated quadrupole moment Q (Stone, IAEA, INDC(NDS)-0833, 2021). A site's number counts its element's sites in the structure's order.", "The gradients are those of the magnetic state, whose order, uneven filling of the orbitals or slight distortion can give a site a gradient or an asymmetry that the structure's symmetry forbids. Where it makes a site's atoms differ, the largest is given. An NQR line leaves out the hyperfine field of that order, which would split it.", "The remaining notes are on the crystal's structure and ground state.", "r²SCAN can give a metal moments that are too large, or that the real one lacks, and can choose the wrong order."], "caution": "Some of these results are doubtful; see the notes after them.", "values": {"sites": {"Ca": {"Vzz_1e21_V_per_m2": 0.78, "asymmetry": 0.81, "isotope": "43Ca", "quadrupole_coupling_size_MHz": 0.766, "highest_NQR_line_MHz": 0.153}, "Mn": {"Vzz_1e21_V_per_m2": -2.44, "asymmetry": 0.0, "Vzz_axis": "along c", "isotope": "55Mn", "quadrupole_coupling_size_MHz": 19.4, "highest_NQR_line_MHz": 5.83}, "Zn1": {"Vzz_1e21_V_per_m2": 0.17, "asymmetry": 0.0, "isotope": "67Zn", "quadrupole_coupling_size_MHz": 0.499, "highest_NQR_line_MHz": 0.15}, "Zn2": {"Vzz_1e21_V_per_m2": -3.52, "asymmetry": 0.03, "isotope": "67Zn", "quadrupole_coupling_size_MHz": 10.4, "highest_NQR_line_MHz": 3.12}, "Ge1": {"Vzz_1e21_V_per_m2": -11.2, "asymmetry": 0.0, "isotope": "73Ge", "quadrupole_coupling_size_MHz": 53.3, "highest_NQR_line_MHz": 8.88}, "Ge2": {"Vzz_1e21_V_per_m2": -12.2, "asymmetry": 0.0, "isotope": "73Ge", "quadrupole_coupling_size_MHz": 57.9, "highest_NQR_line_MHz": 9.65}, "Ge3": {"Vzz_1e21_V_per_m2": -6.3, "asymmetry": 0.5, "isotope": "73Ge", "quadrupole_coupling_size_MHz": 29.8, "highest_NQR_line_MHz": 4.87}}}, "structure": {"cell": {"a": 4.229, "c": 10.708}, "sites": [["Ca", "2g", 0, 0.5, 0.2498], ["Mn", "1a", 0, 0, 0], ["Zn", "1b", 0.5, 0.5, 0], ["Zn", "2g", 0, 0.5, 0.6367], ["Ge", "1c", 0.5, 0.5, 0.5], ["Ge", "1d", 0, 0, 0.5], ["Ge", "2g", 0, 0.5, 0.8628]], "relaxed_in": "r²SCAN", "starting_structure": "a calculated one from the Alexandria database"}, "ground_state": {"method": "r²SCAN", "program": "dft", "energy_above_hull_meV_per_atom": 19, "magnetic_order": "antiferromagnetic"}, "notes_on_the_results": {"notes": ["By Löwdin's projections, Mn's d orbitals hold 5.57 electrons, and dxy + dx²−y² − (dxz + dyz)/2 − dz² is −0.05, with z along the axis of Vzz. These counts move charge from anions to cations, so they compare only between sites with like neighbours, and to about 0.03 electron. A positive imbalance makes Vzz more positive, but uneven p orbitals, which aren't counted, often outweigh it.", "At Ca, Zn1, Zn2, Ge1, Ge2 and Ge3, a coarser mesh of k-points may change the gradient by up to a quarter, or by 0.04 × 10²¹ V/m² where it is small.", "Where the asymmetry is near 1, Vzz's sign and axis say little."]}, "run_times": {"this_property": ["r²SCAN single point with electric field gradients, 2 runs (20 atoms, spin-polarised): 57 s (243 k-points) and 86 s (512 k-points) on 16 vCPUs (AMD EPYC).", "r²SCAN single point (20 atoms, 256 k-points, spin-polarised): 80 s on 16 vCPUs (AMD EPYC).", "Together these used 59 vCPU-minutes."]}}